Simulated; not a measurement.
{"formula": "MnO(SeO4)", "space_group": "C2/c", "property": "orbital make-up of the electronic states", "method": {"name": "r²SCAN+U (U = 1.7 eV on Mn), with Löwdin's projections of the states", "program": "our DFT code", "known_error": "In our tests on eleven compounds of Cr to Ni, VASP's U, which acts on other orbitals than our DFT code's, gave the d states 1 to 9 points more of the valence edge, in one made the lowest empty state another band's, and moved the d states' centre up by up to 0.4 eV and the anion's p down by up to 0.6 in the five where those were compared, while another choice of orbitals often changes a share by 10 to 60% of itself."}, "notes": ["Our DFT code projects the states on free atoms' orbitals, made orthogonal by Löwdin's method, and our own script averages over energy, so counts and shares are approximate.", "A shell's centre is the mean energy of the middle 80% of its filled states, over all its element's atoms, and its marks are the means around their 10% and 90% points. Its count includes its share of the bonds, so a formally empty shell has one too.", "What a shell has below the lowest energy that is counted, as in the 2s bands of N, O and F, is left out, so its count can be short.", "Energies are from the valence-band top, and states are counted down to −12 eV. A shell may have gaps between its marks, so its centre is a mean and needn't be a level. Weight in a distant band can pull a mark far out, and the centre too.", "The U lowers the filled states of the shell that it acts on and raises the empty ones, so these figures depend on its size.", "The shares of the highest filled and the lowest empty state are means over any states that are degenerate with them. Those within 0.3 eV can differ, since a flatter band nearby can outweigh that state.", "The rest of the states lies in shells that aren't named, such as most elements' outer s, or in no orbital, as between the atoms. Most metals' empty p shells aren't projected on, so their neighbours' counts and shares take in part of that weight.", "These states are calculated without spin–orbit coupling, which would split Se 4p.", "The remaining notes are on the crystal's structure and ground state.", "In our tests on oxides, the gap in r²SCAN with a U missed measured ones by 0.5 eV on average, and was about as often too wide as too narrow.", "r²SCAN+U can choose the wrong magnetic order, or give one to a crystal that really has none."], "values": {"filled_shells": {"Mn 3d": {"electrons_per_atom": 4.8, "centre_eV": -4.14, "lower_mark_eV": -6.4, "upper_mark_eV": -1.2}, "Se 4p": {"electrons_per_atom": 1.4, "centre_eV": -7.0, "lower_mark_eV": -7.8, "upper_mark_eV": -3.8}, "O 2p": {"electrons_per_atom": 4.8, "centre_eV": -3.56, "lower_mark_eV": -7.5, "upper_mark_eV": -1.0}}, "shares_within_0.3_eV_of_the_valence_band_top_percent": {"O 2p": 82, "Mn 3d": 16, "the rest": 2}, "shares_within_0.3_eV_of_the_conduction_band_bottom_percent": {"Mn 3d": 55, "O 2p": 32, "Se 4p": 3, "the rest": 10}, "shares_of_the_highest_filled_state_percent": {"O 2p": 85, "Mn 3d": 13, "the rest": 2}, "shares_of_the_lowest_empty_state_percent": {"Mn 3d": 57, "O 2p": 30, "Se 4p": 3, "the rest": 11}}, "structure": {"cell": {"a": 6.434, "b": 8.359, "c": 6.822, "beta": 113.72}, "sites": [["Mn", "4a", 0, 0, 0], ["Se", "4e", 0, 0.3172, 0.25], ["O", "4e", 0, 0.9349, 0.25], ["O", "8f", 0.118, 0.2091, 0.1193], ["O", "8f", 0.1895, 0.4323, 0.4322]], "relaxed_in": "r²SCAN+U (U = 1.7 eV on Mn)", "starting_structure": "a calculated one from the Materials Project"}, "ground_state": {"method": "r²SCAN+U", "program": "our DFT code", "energy_above_hull_meV_per_atom": 108, "magnetic_order": "antiferromagnetic"}, "run_times": {"this_property": ["Our DFT code, r²SCAN+U single point with density of states (14 atoms, 180 k-points, 1,296-point k-mesh for the density of states, spin-polarised): 82 s on 16 vCPUs (AMD EPYC)."]}}